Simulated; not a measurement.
{"material": "A free film of polar orthorhombic (Pca2₁) Hf0.5Zr0.5O2 with (110) faces, 8 layers of cations thick, at its crystal's own lattice, with 1 × (O replaced by 2 Cl) on each face of the cell", "series": ["A free film of polar orthorhombic (Pca2₁) Hf0.5Zr0.5O2 with (110) faces, 8 layers of cations thick, at its crystal's own lattice, with both faces ended alike. What changes is the ending.", "A free film of a compound in the phase polar orthorhombic (Pca2₁) with (110) faces, 8 layers of cations thick, at its crystal's own lattice, with 1 × (O replaced by 2 Cl) on each face of the cell. What changes is the compound.", "A free film of Hf0.5Zr0.5O2 with faces that come from the fluorite cube's {110}, 8 layers of cations thick, at its crystal's own lattice, with 1 × (O replaced by 2 Cl) on each face of the cell. What changes is the phase and its face."], "method": "Plane-wave PAW DFT in VASP 6.6.1, with static nuclei and a 600 eV cutoff, on a neutral periodic film of Zr8Hf8O30Cl4 with 14 Å of vacuum and a dipole correction. It was cut from the crystal's r²SCAN+rVV10 structure (indexed on a cell of 5.249, 5.038 and 5.061 Å at 90.0°, 90.0° and 90.0°), with a face of 5.061 × 7.274 Å at 90.0°. Hf and Zr fill alternate planes, which cross the film. Energies are on a 2×1 k-mesh that is shifted off Γ. Levels are on a 2×2 one with Γ, which can miss a band's edge, and so are HSE06's energies, as differences from r²SCAN+rVV10's. One-shot HSE06 is HSE06's energy and levels on r²SCAN+rVV10's orbitals, without self-consistency. There is no vibrational energy, substrate or electrode. The learned potential PET-MAD, with an electrostatic term of ours, relaxed 429 arrangements of a face on 1 cut of the crystal, with the inside held, and then 12 whole films. With its steps, r²SCAN+rVV10 relaxed 1 structure. No larger cell was searched, and no other phase unless the film fell into it. Every atom was free, with no symmetry. The other functionals' values are single points on that structure and on its crystal's. By our own marks, a film keeps its phase if at most a twentieth of its middle layers' bonds break, as few are new, and as vectors they lie within 0.35 Å of the crystal's on average. A bond that moves by over 1.2 Å counts as broken.", "known_errors": ["We have no measured energy for this sort of ending.", "The crystals' ionisation energies in HSE06, one-shot or self-consistent, against 9 from photoemission on oxides and GaN: 7% off on average (our mark is 10%), and 3 are too large in size; the changes between them are 71% off (mark 50%), and 24 of 27 go the right way. This missed our marks.", "A search with twice the effort, from another seed, found a lower form, by over 0.02 J/m², in 3 of 34 films with an ending or moved ions that keep their phase. The largest gain was 0.09 J/m², or 8% of their mean surface energy.", "The records give the forms so found, but a film with no such start may have missed as much.", "In PBEsol, Quantum ESPRESSO's energies for each area differ from VASP's by 1.1% on average, in 82 of our bare films.", "On average over the 306 of our bare Hf0.5Zr0.5O2 films that had both, one-shot HSE06 differs from self-consistent HSE06 by 0.2% in the energy for each area, +0.05 eV (+0.6%) in the ionisation energy and +0.13 eV (+2.4%) in the gap."], "thickness_at_the_crystal's_density_nm": 1.45, "r²SCAN+rVV10_phase": "Of the 78 bonds that its middle has as cut, it has broken 0, and it has made 0 new. As vectors they lie 0.10 Å from the crystal's. The coordination there is 6.8. So it keeps its phase.", "energies": {"about": "The film's energy over that of its crystal and the gases, for the area of its two faces, so it's their mean. The cell takes up 4 HCl and gives off 2 H2O, as free molecules at 0 K.", "surface_energy_J_per_m2": {"r²SCAN+rVV10": 0.737, "r²SCAN": 0.583, "PBEsol": 0.539, "LDA": 0.644, "one-shot HSE06": 0.477, "spread_as_percent_of_the_main_value": 35}, "the_compound's_usual_phase": "monoclinic (P2₁/c)", "the_film's_energy_over_that_phase's_crystal_and_the_gases_meV_per_cation": {"r²SCAN+rVV10": 251.0, "r²SCAN": 222.7, "PBEsol": 210.5, "LDA": 228.7, "one-shot HSE06": 203.8}, "its_own_crystal's_part_of_that_meV_per_cation": {"r²SCAN+rVV10": 39.3, "r²SCAN": 55.3, "PBEsol": 55.8, "LDA": 43.9, "one-shot HSE06": 66.7}, "coverage": "2.72 × (O replaced by 2 Cl) per nm²", "energy_of_the_change_from_the_bare_film_eV": {"for": "each (O replaced by 2 Cl)", "r²SCAN+rVV10": -2.817, "r²SCAN": -2.619, "PBEsol": -2.418, "LDA": -2.62, "one-shot HSE06": -2.562, "methods_agree_on_the_sign": "yes"}}, "r²SCAN+rVV10_stress": {"about": "The film's stress beyond its crystal's, as the mean of its two faces. It's positive where a face would shrink, and x is along the cell's first axis.", "surface_stress_N_per_m": {"xx": -1.7, "yy": 0.32, "xy": -0.01}}, "r²SCAN+rVV10_polarisation": {"cations'_mean_shift_against_the_anions_along_x_y_and_the_normal_A": {"in_the_crystal": [-0.289, 0.0, 0.0], "in_the_film's_middle": [-0.262, 0.0, 0.0]}, "about_that_shift": "The film's is the crystal's, plus the mean change in each middle cation's offset from the centre of the 8 anions that are its nearest in the unstrained crystal.", "that_shift_in_the_middle_along_the_crystal's_as_percent_of_it": 91}, "levels_eV": {"the_top's_vacuum_over_the_bottom's": {"r²SCAN+rVV10": 0.0, "r²SCAN": 0.0, "PBEsol": 0.0, "LDA": 0.0}, "about_the_edges": "Against the vacuum beside each face. The film's own edges are its last filled and first empty levels, wherever in the film they lie. The crystal's edges are those of the bulk, placed by the mean potential at the middle layers' cations, so they leave out surface states and confinement.", "the_film's_own_edges": {"r²SCAN+rVV10": {"top": {"ionisation_energy": 8.38, "electron_affinity": 4.3}, "bottom": {"ionisation_energy": 8.38, "electron_affinity": 4.31}, "gap": 4.07}, "one-shot HSE06": {"top": {"ionisation_energy": 9.04, "electron_affinity": 3.83}, "bottom": {"ionisation_energy": 9.05, "electron_affinity": 3.83}, "gap": 5.22}}, "the_crystal's_edges": {"r²SCAN+rVV10": {"top": {"ionisation_energy": 8.88, "electron_affinity": 4.29}, "bottom": {"ionisation_energy": 8.88, "electron_affinity": 4.29}, "gap": 4.58}, "one-shot HSE06": {"top": {"ionisation_energy": 9.63, "electron_affinity": 3.8}, "bottom": {"ionisation_energy": 9.63, "electron_affinity": 3.8}, "gap": 5.83}}, "change_in_the_crystal's_ionisation_energy_from_the_bare_film_as_the_faces'_mean": {"r²SCAN+rVV10": 2.72, "one-shot HSE06": 2.72, "methods_agree_on_the_sign": "yes"}}, "r²SCAN+rVV10_structure": {"about": "Coordinations are Hoppe's effective ones, with their weighted bond lengths. An anion's charge is Bader's, with its hydrogens'. A face's anions are those down to 1.2 Å under its outer layer of cations.", "space_group_within_0.05_A": "P2_1", "its_cut_leaves_two_like_faces": true, "the_crystal": {"coordination": 6.8, "bond_A": 2.139, "bader_charge_e": 2.67, "anions": ["4 O on 3 cations at 2.11 Å, -1.33 e", "4 O on 4 cations at 2.18 Å, -1.34 e"]}, "layers_of_cations_from_the_top": {"coordination": [5.8, 6.2, 6.8, 6.7, 6.7, 6.8, 6.2, 5.8], "bond_A": [2.165, 2.127, 2.137, 2.136, 2.136, 2.137, 2.127, 2.165], "bader_charge_e": [2.6, 2.65, 2.68, 2.67, 2.67, 2.68, 2.65, 2.6]}, "spacings_between_them_A": [1.518, 2.086, 1.578, 2.058, 1.578, 2.087, 1.517], "their_changes_from_the_crystal's_percent": [-3.7, 1.3, 0.1, -0.1, 0.1, 1.4, -3.8], "each_face's_anions_and_any_foreign_ones_inside": {"top": ["1 Cl on 1 cation at 2.37 Å, -0.63 e", "1 Cl on 2 cations at 2.71 Å, -0.69 e", "4 O on 3 cations at 2.09 Å, -1.29 e"], "bottom": ["1 Cl on 1 cation at 2.37 Å, -0.63 e", "1 Cl on 2 cations at 2.70 Å, -0.69 e", "4 O on 3 cations at 2.09 Å, -1.29 e"]}, "cell_A": [[5.061, 0.0, 0.0], [0.0, 7.274, 0.0], [0.0, 0.0, 31.3]], "fractional_positions": {"Cl": "0.6982 0.8030 0.7770; 0.1116 0.1405 0.7323; 0.6126 0.1067 0.2678; 0.2005 0.4445 0.2230", "O": "0.4904 0.5112 0.7072; 0.9713 0.5121 0.6993; 0.5990 0.0178 0.6860; 0.0907 0.8098 0.6691; 0.9954 0.2613 0.6425; 0.4941 0.3068 0.6395; 0.5709 0.7052 0.6391; 0.0878 0.5991 0.5941; 0.5016 0.0083 0.5930; 0.0018 0.9812 0.5884; 0.6068 0.4898 0.5652; 0.1117 0.2793 0.5510; 0.4972 0.7838 0.5271; 0.6078 0.1609 0.5234; 0.9975 0.7624 0.5226; 0.4977 0.4852 0.4774; 0.1078 0.0867 0.4767; 0.9973 0.4638 0.4730; 0.6118 0.9683 0.4489; 0.1065 0.7578 0.4348; 0.5017 0.2663 0.4116; 0.0014 0.2392 0.4070; 0.5878 0.6484 0.4060; 0.0708 0.5420 0.3609; 0.9943 0.9407 0.3605; 0.4957 0.9862 0.3576; 0.5909 0.4376 0.3309; 0.0992 0.2296 0.3139; 0.4715 0.7352 0.3008; 0.9907 0.7361 0.2928", "Zr": "0.7367 0.7461 0.7026; 0.2653 0.0356 0.6469; 0.7529 0.2414 0.5850; 0.2459 0.5289 0.5312; 0.7459 0.7187 0.4689; 0.2529 0.0063 0.4150; 0.7654 0.2117 0.3531; 0.2369 0.5012 0.2974", "Hf": "0.7288 0.2917 0.6943; 0.2435 0.5338 0.6530; 0.7463 0.7561 0.5816; 0.2481 0.0116 0.5346; 0.7480 0.2360 0.4654; 0.2464 0.4915 0.4184; 0.7437 0.7136 0.3470; 0.2290 0.9557 0.3058"}}, "run_times": ["a crystal's r²SCAN+rVV10 relaxation in VASP, with steps from PET-MAD, 2 runs (12 atoms): 219 to 255 s each on 16 vCPUs (AMD EPYC).", "a search of the faces with the learned potential PET-MAD, 5 runs (48 to 50 atoms): 135 to 233 s each on 16 vCPUs (AMD EPYC, Intel Xeon).", "a film's r²SCAN+rVV10 relaxation in VASP, with steps from PET-MAD, 2 runs (48 to 50 atoms): 415 to 723 s each on 16 vCPUs (AMD EPYC, Intel Xeon).", "relaxations with the learned potential PET-MAD, 4 runs (48 to 50 atoms): 45 to 72 s each on 8 vCPUs (AMD EPYC, Intel Xeon).", "a film's single points in VASP, in r²SCAN+rVV10, r²SCAN, PBEsol and the LDA, with Bader's charges by critic2, 2 runs (48 to 50 atoms): 600 to 745 s each on 16 vCPUs (AMD EPYC).", "a film's one-shot HSE06 single point in VASP, after one in r²SCAN+rVV10, 2 runs (48 to 50 atoms): 728 to 1,264 s each on 16 vCPUs (AMD EPYC, Intel Xeon).", "a crystal's single points in VASP, in r²SCAN+rVV10, r²SCAN, PBEsol and the LDA, with Bader's charges by critic2 (12 atoms): 133 s on 8 vCPUs (AMD EPYC).", "a crystal's one-shot HSE06 single point in VASP, after one in r²SCAN+rVV10, 3 runs (12 atoms): 177 to 210 s each on 8 vCPUs (AMD EPYC).", "a crystal's single points in VASP, in r²SCAN+rVV10, r²SCAN, PBEsol and the LDA, with Bader's charges by critic2, 2 runs (12 atoms): 215 to 322 s each on 16 vCPUs (AMD EPYC).", "a film's HSE06 single point in VASP, after one in r²SCAN+rVV10 (48 atoms): 4,729 s on 32 vCPUs (AMD EPYC).", "a crystal's HSE06 single point in VASP, after one in r²SCAN+rVV10 (12 atoms): 884 s on 32 vCPUs (AMD EPYC).", "a molecule's r²SCAN+rVV10 relaxation in VASP, and its single points in the other functionals, 2 runs (2 to 3 atoms): 239 to 457 s each on 16 vCPUs (AMD EPYC)."]}